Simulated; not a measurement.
{"formula": "HgBHS", "space_group": "R3m", "property": "spin–orbit splittings at the band edges", "method": {"name": "r²SCAN with spin–orbit coupling", "program": "dft", "known_error": "In our tests on 11 semiconductors with no atom heavier than tellurium, r²SCAN's split-off energies were typically 5% under the measured ones (in Carrier and Wei, arXiv:cond-mat/0403409), while its gaps are usually too narrow, and its spin splittings have had only one test against measurement (Sakano et al., arXiv:1205.3005)."}, "notes": ["The bands, and so the gap, were made self-consistent with spin–orbit coupling, with no atom moved."], "caution": "The crystal's structure or ground state is in some doubt; see the notes after the results.", "values": {"r²SCAN_gap_without_the_coupling_eV": 0.09, "r²SCAN_gap_with_the_coupling_eV": 0.0}, "structure": {"cell": {"a": 3.079, "c": 23.157}, "sites": [["Hg", "3a", 0, 0, 0], ["B", "3a", 0, 0, 0.4923], ["H", "3a", 0, 0, 0.4406], ["S", "3a", 0, 0, 0.1932]], "relaxed_in": "r²SCAN+rVV10", "starting_structure": "a calculated one from the Open Quantum Materials Database"}, "ground_state": {"method": "r²SCAN+rVV10", "program": "dft", "energy_above_hull_meV_per_atom": 74, "magnetic_order": "none"}, "notes_on_the_results": {"notes": ["With the coupling any gap is under 0.05 eV in this functional, so there are no band edges to tell of.", "The remaining notes are on the crystal's structure and ground state.", "In r²SCAN+rVV10, a gap as narrow as this crystal's is often half the real one, or less.", "Spin–orbit coupling takes the ground state's density of states at the Fermi level from 0.00 to 0.02 per eV per atom."]}, "run_times": {"this_property": ["r²SCAN single point, 2 runs (4 atoms): 5 s (169 k-points) and 9 s (722 k-points) on 4 vCPUs (Intel Xeon).", "r²SCAN single point with band energies, 6 runs (4 atoms, 432 k-points): from 5 s (bands at 15 k-points) to 10 s (bands at 210 k-points) on 4 vCPUs, summing to 46 s.", "r²SCAN+SOC single point with band energies (4 atoms, 338 k-points, with a search for the band edges over many further k-points): 27 s on 4 vCPUs (Intel Xeon).", "Together these used 5.8 vCPU-minutes."]}}